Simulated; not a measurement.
{"formula": "Al2MoO4(SeO3)2", "space_group": "Pnma", "property": "refractive index and optical absorption", "method": {"name": "r²SCAN by independent particles, moved to HSE06's gap, without excitons, local fields, phonons or spin–orbit coupling", "program": "dft", "known_error": "In our tests on 54 crystals with direct gaps over 1.2 eV, it missed the refractive index measured below the gap by 3% on average, while Abbe numbers were about a quarter too high, and absorption near the edge was often only half the measured."}, "notes": ["The onsets share the error of HSE06's gap. In our tests on 35 oxides of early transition metals to which it gave over 4 eV, HSE06's gap was always wider than the measured one, mostly an edge of absorption, by 1.0 eV on average.", "The remaining notes are on the crystal's structure and ground state.", "In a wide-gap oxide of Ti, V, Nb, Ta, Mo or W, the gap in r²SCAN is typically 0 to 15% below the measured edge of absorption, by our tests."], "values": {"refractive_index_at_long_wavelengths": 1.92, "electronic_permittivity": 3.67, "refractive_index_at_589_nm": 1.95, "refractive_index_at_589_nm_by_polarisation": {"along a": 1.88, "along b": 2.06, "along c": 1.92}, "birefringence_at_long_wavelengths": 0.159, "birefringence_at_589_nm": 0.173, "abbe_number": 33, "onset_of_direct_absorption_at_1_per_μm_eV": 5.02, "onset_above_band_gap_eV": 0.03, "onset_of_direct_absorption_at_10_per_μm_eV": 5.4, "direct_absorption_at_589_nm_per_μm": 0, "efficiency_of_an_ideal_solar_cell_0.5_μm_thick_by_direct_absorption_percent": 0.0}, "structure": {"cell": {"a": 8.691, "b": 5.835, "c": 14.863}, "sites": [["Al", "8d", 0.0089, 0.0062, 0.1493], ["Mo", "4c", 0.3358, 0.25, 0.1638], ["Se", "4c", 0.2768, 0.25, 0.4904], ["Se", "4c", 0.3042, 0.25, 0.8091], ["O", "4c", 0.1012, 0.25, 0.7986], ["O", "4c", 0.1314, 0.25, 0.1097], ["O", "4c", 0.3999, 0.25, 0.5852], ["O", "4c", 0.4173, 0.25, 0.2816], ["O", "8d", 0.0797, 0.5199, 0.6141], ["O", "8d", 0.1491, 0.5244, 0.9347], ["O", "8d", 0.1632, 0.5239, 0.2393]], "relaxed_in": "r²SCAN", "starting_structure": "a guess, made by putting other elements into another crystal's structure, and relaxing or resizing it with learned potentials"}, "ground_state": {"method": "r²SCAN", "program": "dft", "energy_above_hull_meV_per_atom": 0, "magnetic_order": "none"}, "notes_on_the_results": {"notes": ["Every transition is moved up by 0.99 eV, which makes the least direct gap 5.00 eV, as in HSE06. That is also its band gap.", "The transition across r²SCAN's least direct gap, at Γ, is weak: its Kane energy 2|p|²/m is 0.22 eV, as a mean over polarisations (0.00 along a, 0.65 along b and 0.00 along c). That is summed over the 2 transitions within about 0.03 eV of the lowest. The first transition at that point whose mean Kane energy is 1 eV or more lies 0.54 eV higher.", "Some polarisation reaches 1 per μm at 5.00 eV, and at 5.15 eV all of them do, a spread of 0.14 eV. By axis, it is first reached at 5.07 eV along a, 5.00 eV along b and 5.15 eV along c.", "Up to 12 eV, the mean ε₂, smoothed by 0.1 eV, has peaks of 3.4 at 6.2 eV, 4.3 at 7.3 eV and 4.1 at 9.6 eV."]}, "run_times": {"this_property": ["HSE06 single point with band energies (60 atoms, 8 k-points, bands at 6 k-points): 53 s on 32 vCPUs (Intel Xeon).", "r²SCAN single point with independent-particle optics (60 atoms, 24 k-points, 12-point k-mesh for the optics, 411 bands, k·p interpolation between the k-points): 1.8 min on 16 vCPUs (Intel Xeon).", "r²SCAN single point with independent-particle optics (60 atoms, 24 k-points, 1 k-point for the optics, 118 empty bands): 44 s on 16 vCPUs (Intel Xeon).", "Together these used 69 vCPU-minutes."]}}